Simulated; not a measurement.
{"formula": "Ba4Al3Ge5", "space_group": "P-6m2", "property": "surface energy and work function", "of": {"face": "(0 0 0 1)", "terminations": ["Ba, with AlGe at 2.60 Å and Ba at 5.19 Å beneath it as cut", "AlGe, with Ba at 2.65 Å beneath it as cut"]}, "method": {"name": "r²SCAN on a slab", "program": "dft", "known_error": "In our r²SCAN tests, work functions were 0.2 eV too low on average and up to 0.7 (37 faces of 16 crystals), and five elements' mean surface energies within 21% of measurement; compounds' are untested."}, "notes": ["The surface stress is rough: in our test on one face of a metal, it went from 0.8 to 1.9 N/m with the mesh and the thickness.", "The cut breaks 18.1 Ba–Al (3.60 Å) and 18.1 Ba–Ge (3.63 Å) bonds per nm², for the two new faces together.", "The slab's two sides differ, so its energy and stress are their means, and any pair of numbers is in the order of the terminations.", "The slab is bare and stoichiometric. A learned potential (PET-OMat) chose its cut and starting positions, from which r²SCAN relaxed it, with its middle held. A reconstruction may have been missed, and no other thickness was tried."], "values": {"mean_surface_energy_J_per_m2": 0.83, "work_function_eV": [2.65, 4.8], "mean_tensile_surface_stress_averaged_over_directions_N_per_m": 0.7, "outer_atoms_move_out_from_slab_middle_A": [{"Ba": -0.11}, {"Al": 0.15, "Ge": -0.14}]}, "structure": {"cell": {"a": 4.37, "c": 20.544}, "sites": [["Ba", "2g", 0, 0, 0.1263], ["Ba", "2g", 0, 0, 0.3812], ["Al", "1c", "1/3", "2/3", 0], ["Al", "2i", "2/3", "1/3", 0.2513], ["Ge", "1d", "1/3", "2/3", 0.5], ["Ge", "1e", "2/3", "1/3", 0], ["Ge", "1f", "2/3", "1/3", 0.5], ["Ge", "2h", "1/3", "2/3", 0.2533]], "relaxed_in": "r²SCAN", "starting_structure": "a calculated one, made by putting other elements into a structure from the Materials Project or the Crystallography Open Database and relaxing it with the learned potential PET-OMat", "slab": {"atoms": 12, "thickness_A": 20.5, "surface_cell": {"a": 4.37, "b": 4.37, "gamma": 120.0}}}, "ground_state": {"method": "r²SCAN", "program": "dft", "energy_above_hull_meV_per_atom": 34, "magnetic_order": "none"}, "notes_on_the_results": {"notes": ["Another cut of this face gives 0.78 J/m², as the mean of its two sides."]}, "run_times": {"this_property": ["The learned potential PET-OMat, first guess at the structure, which DFT may not use (12 atoms): 11 s on 4 vCPUs (AMD EPYC).", "The learned potential PET-OMat, screening and relaxations of candidate slabs, 3 runs (at most 112 atoms): from 42 s (1 face) to 5.2 min (14 faces) on 16 vCPUs, summing to 6.9 min.", "r²SCAN relaxation in a fixed cell, 5 runs (cell with vacuum): from 9 s (12 atoms, 81 k-points, 5 steps) to 2.3 min (48 atoms, 18 k-points, 6 steps) on 16 vCPUs, summing to 5.4 min.", "r²SCAN single point, 6 runs: from 27 s (12 atoms, 676 k-points) to 4.3 min (48 atoms, 39 k-points, cell with vacuum) on 16 vCPUs (Intel Xeon), summing to 10 min.", "r²SCAN single point, 2 runs (12 atoms, 169 k-points, cell with vacuum): 29 to 32 s each on 4 vCPUs (AMD EPYC).", "Together these used 6.0 vCPU-hours.", "These runs were for 5 cuts of its faces together."]}}